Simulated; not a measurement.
{"series": "Ions by the loss of Me from MoCpₙMe2, in the gas", "what_changes": "the number of Cp ligands, n", "about": "These values are gathered from the members' own records, and the series may have further members that aren't given here. A pair of members is compared in the methods that have both. The methods disagree on it if two put it in opposite orders, each by more than any stated margin, and it's otherwise too close to tell if one is within that margin. Signs are counted likewise. A percentage is null where the mean size is within the margin. Agreement between methods doesn't show that they're right.", "quantities": [{"quantity": "the threshold at 0 K of dissociative attachment, with the electron on what is lost, in eV", "methods_and_checks": ["A threshold is the least energy that an electron has to bring for the parts at rest, with no barrier or resonance calculated, and a negative one means that the step gives out energy. Single points in PySCF, in a triple-zeta basis with diffuse functions (quadruple zeta for CCSD(T)), on ωB97X-D3(BJ) structures, with a shared spin–orbit shift and, unless the value is vertical, zero-point energy. A member may never have been made. Each ion has the lowest form that any start reached. Other isomers weren't searched for, and may lie lower. Thresholds of attachment aren't checked against measurements."], "members": [{"member": "e⁻ + MoMe2 → MoMe + CH3⁻", "ωB97M-V": 2.3, "PBE0-D3(BJ)": 2.36, "r²SCAN-D4": 2.33, "B2GP-PLYP-D3(BJ)": 2.37, "CCSD(T)": 2.25}, {"member": "e⁻ + MoCpMe2 → MoCpMe + CH3⁻", "note": "The doublet of MoCpMe2 lies too close to its quartet to be sure of its spin. ", "ωB97M-V": 2.31, "PBE0-D3(BJ)": 2.4, "r²SCAN-D4": 2.37, "B2GP-PLYP-D3(BJ)": 2.28, "CCSD(T)": 2.24}, {"member": "e⁻ + MoCp2Me2 → MoCp2Me + CH3⁻", "ωB97M-V": 1.76, "PBE0-D3(BJ)": 1.86, "r²SCAN-D4": 1.82, "B2GP-PLYP-D3(BJ)": 2.05}], "agreement": {"margin": 0.05, "all methods": {"on_each_member's_sign": {"agree": 3, "disagree": 0}, "on_each_pair's_order": {"agree": 2, "disagree": 0, "too_close_to_tell": 1}}, "PBE0-D3(BJ) against ωB97M-V": {"on_each_member's_sign": {"agree": 3, "disagree": 0}, "on_each_pair's_order": {"agree": 2, "disagree": 0, "too_close_to_tell": 1}, "mean_difference": 0.0833, "mean_absolute_difference_as_percent_of_the_mean_size": 3.9, "mean_absolute_difference_in_changes_between_members_as_percent_of_their_mean_size": 7.3}, "r²SCAN-D4 against ωB97M-V": {"on_each_member's_sign": {"agree": 3, "disagree": 0}, "on_each_pair's_order": {"agree": 2, "disagree": 0, "too_close_to_tell": 1}, "mean_difference": 0.05, "mean_absolute_difference_as_percent_of_the_mean_size": 2.4, "mean_absolute_difference_in_changes_between_members_as_percent_of_their_mean_size": 5.5}, "B2GP-PLYP-D3(BJ) against ωB97M-V": {"on_each_member's_sign": {"agree": 3, "disagree": 0}, "on_each_pair's_order": {"agree": 2, "disagree": 0, "too_close_to_tell": 1}, "mean_difference": 0.11, "mean_absolute_difference_as_percent_of_the_mean_size": 6.1, "mean_absolute_difference_in_changes_between_members_as_percent_of_their_mean_size": 58.2}, "CCSD(T) against ωB97M-V": {"on_each_member's_sign": {"agree": 2, "disagree": 0}, "on_each_pair's_order": {"agree": 0, "disagree": 0, "too_close_to_tell": 1}, "mean_difference": -0.06, "mean_absolute_difference_as_percent_of_the_mean_size": 2.6, "mean_absolute_difference_in_changes_between_members_as_percent_of_their_mean_size": null}}}, {"quantity": "the threshold at 0 K of dissociative ionisation, in eV", "methods_and_checks": ["A threshold is the least energy that an electron has to bring for the parts at rest, with no barrier or resonance calculated, and a negative one means that the step gives out energy. Single points in PySCF, in a triple-zeta basis with diffuse functions (quadruple zeta for CCSD(T)), on ωB97X-D3(BJ) structures, with a shared spin–orbit shift and, unless the value is vertical, zero-point energy. A member may never have been made. Each ion has the lowest form that any start reached. Other isomers weren't searched for, and may lie lower. The check that follows covers only the members that are marked as within it. On 16 measured thresholds of dissociative ionisation (of halomethanes, three hydrides and three carbonyls), ωB97M-V is off by a mean of 0.25 eV (2.1%), which passes the limit of 3% that was set beforehand, as do its trends."], "members": [{"member": "e⁻ + MoMe2 → MoMe⁺ + CH3 + 2 e⁻", "ωB97M-V": 9.51, "PBE0-D3(BJ)": 9.63, "r²SCAN-D4": 9.75, "B2GP-PLYP-D3(BJ)": 9.57, "CCSD(T)": 9.66}, {"member": "e⁻ + MoCpMe2 → MoCpMe⁺ + CH3 + 2 e⁻", "note": "The doublet of MoCpMe2 lies too close to its quartet to be sure of its spin. ", "ωB97M-V": 8.52, "PBE0-D3(BJ)": 8.39, "r²SCAN-D4": 8.3, "B2GP-PLYP-D3(BJ)": 8.42, "CCSD(T)": 8.54}, {"member": "e⁻ + MoCp2Me2 → MoCp2Me⁺ + CH3 + 2 e⁻", "note": "The methods disagree on the spin of MoCp2Me⁺: the singlet is lower in B2GP-PLYP-D3(BJ), by up to 0.06 eV. The relaxed MoCp2Me⁺ is taken as the triplet in every method.", "ωB97M-V": 7.67, "PBE0-D3(BJ)": 7.55, "r²SCAN-D4": 7.46, "B2GP-PLYP-D3(BJ)": 7.87}], "agreement": {"margin": 0.05, "all methods": {"on_each_member's_sign": {"agree": 3, "disagree": 0}, "on_each_pair's_order": {"agree": 3, "disagree": 0}}, "PBE0-D3(BJ) against ωB97M-V": {"on_each_member's_sign": {"agree": 3, "disagree": 0}, "on_each_pair's_order": {"agree": 3, "disagree": 0}, "mean_difference": -0.0433, "mean_absolute_difference_as_percent_of_the_mean_size": 1.4, "mean_absolute_difference_in_changes_between_members_as_percent_of_their_mean_size": 13.6}, "r²SCAN-D4 against ωB97M-V": {"on_each_member's_sign": {"agree": 3, "disagree": 0}, "on_each_pair's_order": {"agree": 3, "disagree": 0}, "mean_difference": -0.0633, "mean_absolute_difference_as_percent_of_the_mean_size": 2.6, "mean_absolute_difference_in_changes_between_members_as_percent_of_their_mean_size": 25.0}, "B2GP-PLYP-D3(BJ) against ωB97M-V": {"on_each_member's_sign": {"agree": 3, "disagree": 0}, "on_each_pair's_order": {"agree": 3, "disagree": 0}, "mean_difference": 0.0533, "mean_absolute_difference_as_percent_of_the_mean_size": 1.4, "mean_absolute_difference_in_changes_between_members_as_percent_of_their_mean_size": 16.3}, "CCSD(T) against ωB97M-V": {"on_each_member's_sign": {"agree": 2, "disagree": 0}, "on_each_pair's_order": {"agree": 1, "disagree": 0}, "mean_difference": 0.085, "mean_absolute_difference_as_percent_of_the_mean_size": 0.9, "mean_absolute_difference_in_changes_between_members_as_percent_of_their_mean_size": 13.1}}}, {"quantity": "the threshold at 0 K of dissociative attachment, with the electron on what remains, in eV", "methods_and_checks": ["A threshold is the least energy that an electron has to bring for the parts at rest, with no barrier or resonance calculated, and a negative one means that the step gives out energy. Single points in PySCF, in a triple-zeta basis with diffuse functions (quadruple zeta for CCSD(T)), on ωB97X-D3(BJ) structures, with a shared spin–orbit shift and, unless the value is vertical, zero-point energy. A member may never have been made. Each ion has the lowest form that any start reached. Other isomers weren't searched for, and may lie lower. Thresholds of attachment aren't checked against measurements."], "members": [{"member": "e⁻ + MoMe2 → MoMe⁻ + CH3", "note": "In the reference determinant of B2GP-PLYP-D3(BJ), MoMe⁻ is a mixture of spins (⟨S²⟩ is 6.60, against 6.00 for a pure quintet), which makes B2GP-PLYP-D3(BJ) less sure.", "ωB97M-V": 1.77, "PBE0-D3(BJ)": 1.93, "r²SCAN-D4": 1.85, "B2GP-PLYP-D3(BJ)": 1.87, "CCSD(T)": 1.67}, {"member": "e⁻ + MoCpMe2 → MoCpMe⁻ + CH3", "note": "The doublet of MoCpMe2 lies too close to its quartet to be sure of its spin. Its own record has more doubts.", "ωB97M-V": 1.84, "PBE0-D3(BJ)": 1.96, "r²SCAN-D4": 1.82, "B2GP-PLYP-D3(BJ)": 1.59, "CCSD(T)": 1.62}, {"member": "e⁻ + MoCp2Me2 → MoCp2Me⁻ + CH3", "ωB97M-V": 1.16, "PBE0-D3(BJ)": 1.12, "r²SCAN-D4": 1.0, "B2GP-PLYP-D3(BJ)": 1.12}], "agreement": {"margin": 0.05, "all methods": {"on_each_member's_sign": {"agree": 3, "disagree": 0}, "on_each_pair's_order": {"agree": 2, "disagree": 1}}, "PBE0-D3(BJ) against ωB97M-V": {"on_each_member's_sign": {"agree": 3, "disagree": 0}, "on_each_pair's_order": {"agree": 2, "disagree": 0, "too_close_to_tell": 1}, "mean_difference": 0.08, "mean_absolute_difference_as_percent_of_the_mean_size": 6.7, "mean_absolute_difference_in_changes_between_members_as_percent_of_their_mean_size": 29.4}, "r²SCAN-D4 against ωB97M-V": {"on_each_member's_sign": {"agree": 3, "disagree": 0}, "on_each_pair's_order": {"agree": 2, "disagree": 0, "too_close_to_tell": 1}, "mean_difference": -0.0333, "mean_absolute_difference_as_percent_of_the_mean_size": 5.5, "mean_absolute_difference_in_changes_between_members_as_percent_of_their_mean_size": 35.3}, "B2GP-PLYP-D3(BJ) against ωB97M-V": {"on_each_member's_sign": {"agree": 3, "disagree": 0}, "on_each_pair's_order": {"agree": 2, "disagree": 1}, "mean_difference": -0.0633, "mean_absolute_difference_as_percent_of_the_mean_size": 8.2, "mean_absolute_difference_in_changes_between_members_as_percent_of_their_mean_size": 51.5}, "CCSD(T) against ωB97M-V": {"on_each_member's_sign": {"agree": 2, "disagree": 0}, "on_each_pair's_order": {"agree": 0, "disagree": 0, "too_close_to_tell": 1}, "mean_difference": -0.16, "mean_absolute_difference_as_percent_of_the_mean_size": 8.9, "mean_absolute_difference_in_changes_between_members_as_percent_of_their_mean_size": 171.4}}}]}